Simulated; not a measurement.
{"formula": "CrF3", "space_group": "R-3c", "property": "relaxed structure and ground state", "method": {"name": "r²SCAN", "program": "VASP 6.6.1", "in_general": "The crystal is relaxed with density functional theory in VASP, a plane-wave PAW code, using r²SCAN, a meta-GGA functional, with spin. DFT starts from a learned potential's guess (PET-MAD or PET-OMat) where that lies near the starting structure, and from the starting structure too where the guess goes far. A few collinear magnetic orders are tried wherever a moment survives, and the relaxation keeps the starting symmetry unless such an order lowers it. All this is at 0 K, for perfectly ordered crystals, without zero-point energy, spin–orbit coupling, a Hubbard U or long-range dispersion forces. VASP gives the energies, forces and stresses, and our own optimiser moves the atoms and the cell, with the stress corrected for the finite cutoff."}, "values": {"volume_Å3_per_atom": 11.75, "density_g_per_cm3": 3.85, "formation_energy_eV_per_atom": -3.123, "cohesive_energy_eV_per_atom": 4.62, "band_gap_eV": 3.02, "least_direct_gap_eV": 3.02, "magnetic_order": "antiferromagnetic", "net_spin_moment_μB_per_formula_unit": 0.0, "largest_atomic_spin_moment_μB": 2.38}, "structure": {"cell": {"a": 4.959, "c": 13.245}, "sites": [["Cr", "6b", 0, 0, 0], ["F", "18e", 0.3766, 0, 0.25]], "relaxed_in": "r²SCAN", "starting_structure": "a measured one from the Crystallography Open Database", "before_relaxation": {"space_group": "R-3c", "cell": {"a": 4.986, "c": 13.214}, "sites": [["Cr", "6b", 0, 0, 0], ["F", "18e", 0.3847, 0, 0.25]]}}, "measured": ["Measured at an unlisted temperature: a = 4.986 Å and c = 13.214 Å (Acta Crystallographica B, 2004; COD 2102652). The relaxed volume is 0.8% smaller. In the measured cell, the relaxed fractional coordinates put every atom within 0.04 Å of its measured place."], "notes_on_the_results": {"notes": ["Relaxed CrF₃: space group R-3c, 8 atoms in the primitive cell, 11.75 Å³ per atom, 3.85 g/cm³", "Neighbours: Cr has 6 F at 1.91 Å [CrF₆ octahedron]. F has 2 Cr at 1.91 Å (143° apart). The shortest Cr–Cr distance is 3.62 Å.", "Formation energy: −3.123 eV per atom, from antiferromagnetic bcc Cr (space group Im-3m) and F₂ molecules.", "Cohesive energy: 4.62 eV per atom, from free atoms. The elements' own are Cr 3.47, F 0.84.", "Magnetism: antiferromagnetic, with no net moment. Spins are opposed in all of the Cr–Cr pairs at 3.62 Å and in none at 4.96 Å. The spins form alternating (001) layers, 2.2 Å apart. The pairs that F bridges at over 140° are Cr–F–Cr at 3.62 Å (143°), all opposed. The moments within atomic spheres, whose radii are about 0.4 of each atom's shortest bond and so grow with it, are Cr ±2.38 μB.", "This is the lowest state found from seven collinear starts. On the structure relaxed from parallel spins, rougher runs with fewer k-points give the states these energies in meV per Cr, by the share of Cr–Cr pairs that are opposed: this order (all at 3.60 Å and none at 4.92 Å), −11.2; 2/3 at 3.60 Å and 2/3 at 4.92 Å, −7.0; half at 3.60 Å and none at 4.92 Å, −5.3; half at 3.60 Å and 2/3 at 4.92 Å, −4.1; parallel, 0. With each relaxed and with the full k-points, this state lies 12.5 meV per Cr below parallel spins. In the rougher runs, another order has nearly this one's energy, and a gap in r²SCAN that is about 0.4 eV narrower. The list leaves out further states, from −3.3 up.", "Band gap (r²SCAN): 3.02 eV, direct, at the zone-boundary point k = (0, 0.5, 1). The conduction bands are as low at Γ, to within 0.01 eV. Here k is in the reciprocal axes of the conventional cell."]}, "run_times": {"this_calculation": ["The learned potential PET-OMat, first guess at the structure, which DFT may not use (8 atoms): 12 s on 4 vCPUs (Intel Xeon).", "VASP, r²SCAN single point, 10 runs: from 32 s (8 atoms, 4×4×4 k-mesh, light settings) to 4.5 min (16 atoms, 32 k-points, spin-polarised, light settings) on 4 vCPUs (Intel Xeon), summing to 23 min.", "The learned potential PET-OMat, finite-difference Hessian to precondition DFT's relaxation, 2 runs (8 atoms): 11 to 12 s each on 4 vCPUs (AMD EPYC).", "VASP, r²SCAN relaxation (8 atoms, 4×4×4 k-mesh, spin-polarised, 4 steps): 4.6 min on 4 vCPUs (Intel Xeon).", "VASP, r²SCAN relaxation (8 atoms, 4×4×4 k-mesh, spin-polarised, 4 steps): 4.4 min on 16 vCPUs (Intel Xeon).", "VASP, r²SCAN single point with band energies (8 atoms, 6×6×6 k-mesh, bands at 213 k-points, spin-polarised): 3.6 min on 16 vCPUs (Intel Xeon).", "Together these used 4.0 vCPU-hours."]}}